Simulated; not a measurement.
{"formula": "ScPtGe", "space_group": "P6_3mc", "property": "orbital make-up of the electronic states", "method": {"name": "r²SCAN, with Löwdin's projections of the states", "program": "our DFT code", "known_error": "In our tests on 61 crystals, our DFT code and VASP agreed within 0.05 eV on a centre and 1 point on a share nine times in ten, but another choice of orbitals often changes a share by 10 to 60% of itself, and typically moves a centre by 0.1 eV, or by 0.3 for an early metal's d and 0.7 for a metal's p."}, "notes": ["Our DFT code projects the states on free atoms' orbitals, made orthogonal by Löwdin's method, and our own script averages over energy, so counts and shares are approximate.", "A shell's centre is the mean energy of the middle 80% of its filled states, over all its element's atoms, and its marks are the means around their 10% and 90% points. Its count includes its share of the bonds, so a formally empty shell has one too.", "Energies are from the Fermi level, and states are counted down to −12 eV, or −17 for Sc 3d, Ge 4s and Ge 4p. A shell may have gaps between its marks, so its centre is a mean and needn't be a level. Weight in a distant band can pull a mark far out, and the centre too.", "Densities of states are of both spins, and are converged to about 5%, except beside narrow peaks and in dips. Those at the Fermi level are averaged over about 0.1 eV, so beside a steep edge they take in its tail.", "The rest of the states lies in shells that aren't named, such as most elements' outer s, or in no orbital, as between the atoms. Most metals' empty p shells aren't projected on, so their neighbours' counts and shares take in part of that weight.", "The d shell of Sc is wide enough to take in part of the neighbours' states, so its weight in the filled states and at the Fermi level can be too high.", "These states are calculated without spin–orbit coupling, which would split Pt 5d."], "caution": "The crystal's structure or ground state is in some doubt; see the notes after the results.", "values": {"filled_shells": {"Sc 3d": {"electrons_per_atom": 1.8, "centre_eV": -2.35, "lower_mark_eV": -6.6, "upper_mark_eV": -0.2}, "Pt 5d": {"electrons_per_atom": 9.0, "centre_eV": -3.77, "lower_mark_eV": -5.2, "upper_mark_eV": -2.0}, "Ge 4s": {"electrons_per_atom": 1.4, "centre_eV": -9.18, "lower_mark_eV": -10.4, "upper_mark_eV": -3.3}, "Ge 4p": {"electrons_per_atom": 3.2, "centre_eV": -3.39, "lower_mark_eV": -5.8, "upper_mark_eV": -0.5}}, "states_at_the_fermi_level_per_eV_per_atom": 0.52, "mean_states_per_eV_per_atom_in_ranges_from_the_fermi_level": {"−1.5 to 0 eV": 0.62, "−0.3 to 0 eV": 0.67, "0 to 0.3 eV": 0.4, "0 to 1.5 eV": 0.28}, "shares_at_the_fermi_level_percent": {"Sc 3d": 41, "Ge 4p": 29, "Pt 5d": 21, "Ge 4s": 1, "the rest": 7}, "states_at_the_fermi_level_per_eV_per_atom_of_its_element": {"Sc 3d": 0.64, "Pt 5d": 0.32, "Ge 4s": 0.018, "Ge 4p": 0.45}}, "structure": {"cell": {"a": 4.266, "c": 6.655}, "sites": [["Sc", "2a", 0, 0, 0], ["Pt", "2b", "1/3", "2/3", 0.1992], ["Ge", "2b", "1/3", "2/3", 0.7874]], "relaxed_in": "r²SCAN", "starting_structure": "a calculated one from the Open Quantum Materials Database"}, "ground_state": {"method": "r²SCAN", "program": "our DFT code", "energy_above_hull_meV_per_atom": 38, "magnetic_order": "none"}, "notes_on_the_results": {"notes": ["Within 1.5 eV of the Fermi level the density of states, per eV and atom and averaged over about 0.1 eV, is highest (0.88) at −1.35 eV. It stays above half of that from −1.63 to +0.08 eV, which reaches beyond those 1.5 eV. Within 1.5 eV of the Fermi level it is lowest (0.073) at +1.10 eV.", "The remaining notes are on the crystal's structure and ground state.", "The crystal lies 38 meV per atom above another structure of this formula, one from the Materials Project in space group Pnma."]}, "run_times": {"this_property": ["Our DFT code, r²SCAN single point with density of states (6 atoms, 600 k-points, 3,240-point k-mesh for the density of states): 61 s on 4 vCPUs (Intel Xeon)."]}}